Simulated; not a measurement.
{"formula": "K5BaH7", "space_group": "Cmcm", "property": "electric field gradients and quadrupole couplings", "method": {"name": "r²SCAN", "program": "dft", "known_error": "In our tests on 74 crystals, 83 quadrupole couplings of various elements lay typically 10% from the measured ones, and within 25% four times in five, though small ones can be far off."}, "notes": ["The gradients are for atoms at rest. Vzz is the tensor's principal value of largest size. A coupling is the size of eQVzz/h, for the isotope's tabulated quadrupole moment Q (Stone, IAEA, INDC(NDS)-0833, 2021). A site's number counts its element's sites in the structure's order.", "Our tests had no ²H.", "The remaining notes are on the crystal's structure and ground state.", "The gap in r²SCAN is typically 20 to 30% too narrow, by our tests."], "caution": "Some of these results are doubtful; see the notes after them.", "structure": {"cell": {"a": 3.931, "b": 13.173, "c": 22.307}, "sites": [["K", "4a", 0, 0, 0], ["K", "8f", 0, 0.2755, 0.0764], ["K", "8f", 0, 0.455, 0.654], ["Ba", "4c", 0, 0.8021, 0.25], ["H", "4c", 0, 0.433, 0.25], ["H", "8f", 0, 0.0962, 0.6221], ["H", "8f", 0, 0.1979, 0.1851], ["H", "8f", 0, 0.3666, 0.5376]], "relaxed_in": "r²SCAN", "starting_structure": "a calculated one from the Alexandria database"}, "values": {"sites": {"K1": {"Vzz_1e21_V_per_m2": 1.59, "asymmetry": 0.04, "Vzz_axis": "towards a neighbouring H", "isotope": "39K", "quadrupole_coupling_size_MHz": 2.32, "highest_NQR_line_MHz": 1.16}, "K2": {"Vzz_1e21_V_per_m2": -1.03, "asymmetry": 0.03, "Vzz_axis": "along c", "isotope": "39K", "quadrupole_coupling_size_MHz": 1.5, "highest_NQR_line_MHz": 0.751}, "K3": {"Vzz_1e21_V_per_m2": -1.56, "asymmetry": 0.28, "Vzz_axis": "at 19° to the line to its nearest atom, an H", "isotope": "39K", "quadrupole_coupling_size_MHz": 2.27, "highest_NQR_line_MHz": 1.15}, "Ba": {"Vzz_1e21_V_per_m2": -8.43, "asymmetry": 0.23, "isotope": "137Ba", "quadrupole_coupling_size_MHz": 48.1, "highest_NQR_line_MHz": 24.3}, "H1": {"Vzz_1e21_V_per_m2": -0.064, "asymmetry": 0.25, "isotope": "2H", "quadrupole_coupling_size_MHz": 0.0044, "highest_NQR_line_MHz": 0.0036}, "H2": {"Vzz_1e21_V_per_m2": -0.041, "asymmetry": 0.14, "isotope": "2H", "quadrupole_coupling_size_MHz": 0.0029, "highest_NQR_line_MHz": 0.0022}, "H3": {"Vzz_1e21_V_per_m2": -0.068, "asymmetry": 0.15, "isotope": "2H", "quadrupole_coupling_size_MHz": 0.0047, "highest_NQR_line_MHz": 0.0037}, "H4": {"Vzz_1e21_V_per_m2": -0.006, "asymmetry": 0.82, "isotope": "2H", "quadrupole_coupling_size_MHz": 0.0004, "highest_NQR_line_MHz": 0.0004}}}, "ground_state": {"method": "r²SCAN", "program": "dft", "energy_above_hull_meV_per_atom": 34, "magnetic_order": "none"}, "notes_on_the_results": {"notes": ["Where the asymmetry is near 1, Vzz's sign and axis say little."]}, "run_times": {"this_property": ["r²SCAN single point with electric field gradients (26 atoms, 80 k-points): 10 s on 16 vCPUs (Intel Xeon)."]}}